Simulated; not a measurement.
{"formula": "GaNb3O9", "space_group": "Pmc2_1", "property": "relaxed structure and formation energy", "method": {"name": "r²SCAN", "program": "dft", "known_error": "On oxides and halides in our tests, it missed measured formation enthalpies by 0.07 eV per atom and volumes by 1% on average. Its competing phases and elements may have used any of our builds. Put on one zero, their energies agreed within 0.13 meV per atom in nine of ten, but about one magnetic run in fifty ended in another state."}, "notes": ["The hull is built from a list of measured and predicted phases of these elements, in the same method. Most of those were relaxed by a learned potential and then loosely by DFT, which in a few left the potential's cell as it was.", "In our tests the cohesive energies of 22 transition metals missed by 0.4 eV per atom on average, and a compound carries its elements' errors in proportion.", "A label such as Nb1 counts that element's sites, in the structure's order.", "The formation energy is relative to α-Ga, bcc Nb and O₂ molecules.", "Our list of phases has no other structure of this formula, so none was compared.", "In a wide-gap oxide of Ti, V, Nb, Ta, Mo or W, the gap in r²SCAN is typically 0 to 15% below the measured edge of absorption, by our tests."], "structure": {"cell": {"a": 8.649, "b": 4.851, "c": 7.482}, "sites": [["Ga", "2a", 0, 0.0274, 0], ["Nb", "2b", 0.5, 0.0114, 0.1856], ["Nb", "4c", 0.1914, 0.488, 0.7612], ["O", "2a", 0, 0.2435, 0.3108], ["O", "2a", 0, 0.2571, 0.6676], ["O", "2b", 0.5, 0.1556, 0.9682], ["O", "4c", 0.1582, 0.3023, 0.9905], ["O", "4c", 0.3234, 0.2374, 0.6535], ["O", "4c", 0.3394, 0.2557, 0.3012]], "relaxed_in": "r²SCAN", "before_relaxation": {"source": "a calculated one from the Open Quantum Materials Database", "space_group": "P2_1", "cell": {"a": 4.874, "b": 7.507, "c": 8.715, "beta": 90.07}, "sites": [["Ga", "2a", 0.0289, 0, 0.001], ["Nb", "2a", 0.0099, 0.1839, 0.4998], ["Nb", "2a", 0.4894, 0.7599, 0.8092], ["Nb", "2a", 0.4922, 0.7593, 0.1909], ["O", "2a", 0.1648, 0.9663, 0.5024], ["O", "2a", 0.2335, 0.6496, 0.6795], ["O", "2a", 0.2387, 0.3078, 0.0012], ["O", "2a", 0.2443, 0.3035, 0.6632], ["O", "2a", 0.2475, 0.6502, 0.3273], ["O", "2a", 0.2582, 0.3025, 0.3427], ["O", "2a", 0.2587, 0.6657, 0.0013], ["O", "2a", 0.3004, 0.9905, 0.8415], ["O", "2a", 0.3027, 0.9903, 0.1596]]}}, "values": {"formation_energy_eV_per_atom": -2.65, "energy_above_hull_meV_per_atom": 90, "cohesive_energy_eV_per_atom": 6.32, "band_gap_eV": 3.06, "gap_is_direct": false, "least_direct_gap_eV": 3.08, "density_g_per_cm3": 5.21, "volume_Å3_per_atom": 12.08, "magnetic_order": "none", "dimensions_of_bonding": 3, "is_polar": true, "nearest_neighbours_Å": {"Nb–O": 1.77, "Ga–O": 1.86}, "neighbours": {"Ga": "5 O (4 at 1.86 to 1.93 and 1 at 2.55 Å) [1 more O at 2.73 Å]", "Nb1": "6 O (5 at 1.77 to 2.02 and 1 at 2.26 Å) [NbO₆ octahedron, uneven bonds, angles 79 to 102°]", "Nb2": "6 O at 1.81 to 2.28 Å [NbO₆ octahedron, uneven bonds, angles 77 to 106°]", "O1": "2 Ga at 1.93 and 2.55 Å and 2 Nb at 2.14 Å", "O2": "1 Ga at 1.86 Å and 2 Nb at 2.12 Å", "O3": "2 Nb at 1.77 and 2.26 Å (136° apart)", "O4": "1 Ga at 1.91 Å and 2 Nb at 1.96 and 2.28 Å", "O5 and O6": "2 Nb at 1.81 to 2.02 Å (145 to 146° apart)"}, "shortest_distances_of_other_pairs_Å": {"Ga–Nb": 3.31, "Nb–Nb": 3.31, "Ga–Ga": 3.75}, "lowest_mixture_of_other_formulas": [{"formula": "Nb2O5", "space_group": "C2/c", "share_of_atoms": 0.538, "formation_energy_eV_per_atom": -2.889, "structure_is_from": "the Materials Project"}, {"formula": "GaNbO4", "space_group": "C2/m", "share_of_atoms": 0.462, "formation_energy_eV_per_atom": -2.566, "structure_is_from": "the Materials Project"}], "energy_above_that_mixture_meV_per_atom": 90}, "notes_on_the_results": {"notes": ["DFT reaches this structure both by itself and after a learned potential has taken the relaxation's first steps. No distortion of lower symmetry was looked for, except any that an order of spins or orbitals brings, so the crystal may be unstable against one.", "The crystal's relaxation began in space group P2_1 with 26 atoms in the primitive cell, and ended within 0.03 Å of the higher symmetry of space group Pmc2_1.", "Through its 5 O, Ga shares edges with 2 Nb, and corners with 2 Ga (Ga–O–Ga 113°) and 6 Nb. Through its 6 O, Nb1 shares corners with 6 Nb (Nb–O–Nb 136 to 146°). Through its 6 O, Nb2 shares edges with 1 Ga and 1 Nb, and corners with 3 Ga and 4 Nb (Nb–O–Nb 124 to 146°).", "No moments survive from a start with parallel spins.", "The band gap is indirect, from the zone-boundary point k = (0, 0, 0.5) to Γ. The least direct gap lies at a point near k = (0, 0, 0.32). Here k is in the reciprocal axes of the conventional cell."]}, "run_times": {"relaxation_and_ground_state": ["The learned potential PET-MAD, first guess at the structure, which DFT may not use (26 atoms): 13 s on 4 vCPUs (Intel Xeon).", "r²SCAN single point, 2 runs (26 atoms, 36 k-points, spin-polarised): 27 to 30 s each on 4 vCPUs.", "r²SCAN relaxation, 3 runs (26 atoms): from 16 s (24 k-points, 8 steps) to 69 s (36 k-points, 9 steps) on 4 vCPUs, summing to 2.3 min.", "r²SCAN single point with band energies (26 atoms, 36 k-points, bands at 91 k-points): 25 s on 16 vCPUs (AMD EPYC).", "r²SCAN single point with band energies, 2 runs (26 atoms, 36 k-points): 16 s (bands at 9 k-points) and 52 s (bands at 24 k-points) on 4 vCPUs (Intel Xeon).", "Together these used 25 vCPU-minutes."]}}